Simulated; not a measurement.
{"formula": "Cd2ZnTe3", "space_group": "Cc", "property": "surface energy and band edges", "of": {"face": "(0 1 0)", "termination": "CdZnTe2, with Te at 2.15 Å beneath it as cut"}, "method": {"name": "r²SCAN+rVV10 on a slab, with HSE06 for the band edges that are marked so", "program": "dft", "known_error": "In our tests on ten faces, ionisation energies were on average 0.4 eV off in HSE06 and 0.8 in r²SCAN, and up to 1.1 and 1.7 too low (MgO), and seven faces' affinities 0.3 and 0.4 eV off on average, and up to 0.9 and 1.2; the surface energy is untested."}, "notes": ["The cut breaks 3.5 Cd–Te (2.82 Å) and 3.5 Zn–Te (2.64 Å) bonds per nm², for the two new faces together.", "The slab is bare and stoichiometric. A learned potential (PET-OMat) chose its cut and starting positions, from which r²SCAN+rVV10 relaxed it, with its middle held. A reconstruction may have been missed.", "The remaining notes are on the crystal's structure and ground state.", "The gap in r²SCAN+rVV10 is typically 20 to 30% too narrow, by our tests.", "With spin–orbit coupling a gap in r²SCAN+rVV10 is usually too narrow, so it needn't be nearer the real one than the gap without."], "structure": {"cell": {"a": 7.791, "b": 13.542, "c": 7.771, "beta": 109.16}, "sites": [["Cd", "4a", 0, 0.0845, 0], ["Cd", "4a", 0.0022, 0.2542, 0.4994], ["Zn", "4a", 0.0006, 0.4203, 0.9987], ["Te", "4a", 0.1166, 0.4253, 0.3602], ["Te", "4a", 0.1208, 0.2601, 0.8823], ["Te", "4a", 0.1423, 0.0843, 0.3832]], "relaxed_in": "r²SCAN+rVV10", "starting_structure": "a calculated one from the Alexandria database", "slab": {"atoms": 36, "thickness_A": 20.3, "surface_cell": {"a": 7.77, "b": 7.79, "gamma": 109.2}}}, "values": {"surface_energy_J_per_m2": 0.39, "ionisation_energy_eV": 5.47, "electron_affinity_eV": 4.13, "ionisation_energy_hse06_eV": 5.71, "electron_affinity_hse06_eV": 3.95, "gap_at_face_eV": 1.34, "tensile_surface_stress_averaged_over_directions_N_per_m": 0.3, "outer_atoms_move_out_from_slab_middle_A": {"Cd": -0.52, "Te": 0.22, "Zn": -0.58}}, "ground_state": {"method": "r²SCAN+rVV10", "program": "dft", "energy_above_hull_meV_per_atom": 4, "magnetic_order": "none"}, "notes_on_the_results": {"notes": ["The values leave out spin–orbit coupling, which takes the crystal's gap from 1.34 to 1.08 eV, and can move both band edges."]}, "run_times": {"this_property": ["The learned potential PET-OMat, first guess at the structure, which DFT may not use (12 atoms): 9 s on 4 vCPUs (Intel Xeon).", "The learned potential PET-OMat, screening and relaxations of candidate slabs, 3 runs (at most 128 atoms): from 41 s (1 face) to 3.4 min (14 faces) on 16 vCPUs, summing to 5.1 min.", "r²SCAN+rVV10 relaxation in a fixed cell (24 atoms, 9 k-points, cell with vacuum, 4 steps): 1.7 min on 4 vCPUs (AMD EPYC).", "r²SCAN+rVV10 relaxation in a fixed cell, 5 runs (cell with vacuum): from 63 s (36 atoms, 9 k-points, 5 steps) to 3.4 min (96 atoms, 4 k-points, 5 steps) on 16 vCPUs (AMD EPYC), summing to 11 min.", "r²SCAN+rVV10 single point, 10 runs (cell with vacuum): from 14 s (24 atoms, 9 k-points) to 2.4 min (96 atoms, 4 k-points) on 16 vCPUs, summing to 11 min.", "r²SCAN+rVV10 single point, 4 runs: from 21 s (12 atoms, 36 k-points) to 39 s (24 atoms, 4 k-points, cell with vacuum) on 4 vCPUs, summing to 2.1 min.", "r²SCAN+rVV10 single point with band energies, 3 runs (cell with vacuum): from 85 s (36 atoms, 9 k-points, bands at 20 k-points) to 6.3 min (96 atoms, 4 k-points, bands at 12 k-points) on 16 vCPUs (AMD EPYC), summing to 13 min.", "r²SCAN+rVV10 single point with band energies, 2 runs (12 atoms, bands at 1 k-point): 17 s (3×3×3 k-mesh) and 25 s (36 k-points) on 4 vCPUs (AMD EPYC).", "HSE06 single point (12 atoms, 36 k-points): 32 s on 16 vCPUs (Intel Xeon).", "HSE06 single point, 2 runs (cell with vacuum): 4.7 min (60 atoms, 1 k-point) and 13 min (24 atoms, 4 k-points) on 16 vCPUs (AMD EPYC).", "HSE06 single point (60 atoms, 2 k-points, cell with vacuum): 33 min on 32 vCPUs (Intel Xeon).", "Together these used 33 vCPU-hours.", "These runs were for 3 cuts of its faces together."]}}